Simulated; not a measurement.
{"formula": "MgHg2CdS4", "space_group": "I-42m", "property": "surface energy and band edges", "of": {"face": "(1 1 0)", "terminations": ["Hg2S2, with MgCdS2 at 2.06 Å beneath it as cut", "MgCdS2, with Hg2S2 at 2.06 Å beneath it as cut"]}, "method": {"name": "r²SCAN+rVV10 on a slab, with HSE06 for the band edges that are marked so", "program": "dft", "known_error": "In our tests on ten faces, ionisation energies were on average 0.4 eV off in HSE06 and 0.8 in r²SCAN, and up to 1.1 and 1.7 too low (MgO), and seven faces' affinities 0.3 and 0.4 eV off on average, and up to 0.9 and 1.2; the surface energy is untested."}, "notes": ["The band edges are the crystal's own, and leave out the face's states in the gap, which either side may hold.", "The cut breaks 4.2 Hg–S (2.55 Å), 2.1 Cd–S (2.53 Å) and 2.1 Mg–S (2.44 Å) bonds per nm², for the two new faces together.", "The slab's two sides differ, so its energy and stress are their means, and any pair of numbers is in the order of the terminations.", "The slab is bare and stoichiometric. A learned potential (PET-OMat) chose its cut and starting positions, from which r²SCAN+rVV10 relaxed it, with its middle held. A reconstruction may have been missed.", "The values leave out spin–orbit coupling.", "The remaining notes are on the crystal's structure and ground state.", "Without spin–orbit coupling, a narrow gap in r²SCAN+rVV10 of a compound of Sb, Te, Hg or Tl can be too wide as well as too narrow."], "values": {"mean_surface_energy_J_per_m2": 0.52, "ionisation_energy_eV": [6.44, 5.99], "electron_affinity_eV": [5.33, 4.88], "ionisation_energy_hse06_eV": [6.79, 6.35], "electron_affinity_hse06_eV": [5.06, 4.62], "filled_surface_states_above_valence_top_eV": 0.18, "mean_tensile_surface_stress_averaged_over_directions_N_per_m": 0.2, "outer_atoms_move_out_from_slab_middle_A": [{"S": 0.13, "Hg": -0.52}, {"S": 0.21, "Cd": -0.46, "Mg": -0.42}]}, "structure": {"cell": {"a": 5.839, "c": 11.551}, "sites": [["Mg", "2a", 0, 0, 0], ["Hg", "4d", 0, 0.5, 0.25], ["Cd", "2b", 0, 0, 0.5], ["S", "8i", 0.2431, 0.2431, 0.12]], "relaxed_in": "r²SCAN+rVV10", "starting_structure": "a calculated one from the Alexandria database", "slab": {"atoms": 40, "thickness_A": 20.6, "surface_cell": {"a": 7.1, "b": 7.1, "gamma": 108.9}}}, "ground_state": {"method": "r²SCAN+rVV10", "program": "dft", "energy_above_hull_meV_per_atom": 42, "magnetic_order": "none"}, "run_times": {"this_property": ["The learned potential PET-OMat, first guess at the structure, which DFT may not use (8 atoms): 7 s on 4 vCPUs (AMD EPYC).", "The learned potential PET-OMat, screening and relaxations of candidate slabs, 3 runs (at most 128 atoms): from 40 s (1 face) to 2.5 min (13 faces) on 16 vCPUs, summing to 4.0 min.", "r²SCAN+rVV10 relaxation in a fixed cell, 2 runs (9 k-points, cell with vacuum): 38 s (32 atoms, 2 steps) and 50 s (24 atoms, 5 steps) on 4 vCPUs (Intel Xeon 6975P-C).", "r²SCAN+rVV10 single point, 5 runs: from 6 s (8 atoms, 54 k-points) to 45 s (24 atoms, 16 k-points, cell with vacuum) on 4 vCPUs, summing to 2.0 min.", "r²SCAN+rVV10 single point with band energies, 2 runs: 8 s (8 atoms, 32 k-points, bands at 1 k-point) and 4.2 min (32 atoms, 16 k-points, bands at 28 k-points, cell with vacuum) on 4 vCPUs (AMD EPYC).", "HSE06 single point, 4 runs: from 16 s (8 atoms, 75 k-points) to 89 s (40 atoms, 3 k-points, cell with vacuum) on 16 vCPUs (AMD EPYC), summing to 3.0 min.", "r²SCAN+rVV10 single point with band energies (8 atoms, 75 k-points, bands at 1 k-point): 9 s on 4 vCPUs (AMD EPYC).", "r²SCAN+rVV10 single point with band energies, 2 runs (cell with vacuum): 37 s (40 atoms, 9 k-points, bands at 13 k-points) and 1.8 min (64 atoms, 8 k-points, bands at 18 k-points) on 16 vCPUs (AMD EPYC).", "r²SCAN+rVV10 single point, 3 runs (24 atoms, cell with vacuum): from 17 s (4 k-points) to 23 s (9 k-points) on 4 vCPUs (AMD EPYC), summing to 58 s.", "r²SCAN+rVV10 single point, 5 runs (cell with vacuum): from 11 s (40 atoms, 3 k-points) to 46 s (64 atoms, 8 k-points) on 16 vCPUs (AMD EPYC), summing to 2.0 min.", "r²SCAN+rVV10 relaxation in a fixed cell, 4 runs (cell with vacuum): from 19 s (24 atoms, 9 k-points, 5 steps) to 36 s (64 atoms, 3 k-points, 5 steps) on 16 vCPUs (AMD EPYC), summing to 2.0 min.", "Together these used 4.2 vCPU-hours.", "These runs were for 3 cuts of its faces together."]}}